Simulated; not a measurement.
{"title": "Electromigration barriers: the Al vacancy on Al3Sc(111)", "crystal": {"formula": "Al3Sc", "structure": "L12", "space group": "Pm-3m (221)", "r²SCAN conventional cell's edges in Å, and its angles": [4.087, 4.087, 4.087, 90.0, 90.0, 90.0]}, "face": "An ideal cut, bare and relaxed, with no search for a reconstruction or segregation. It has Al and Sc outermost. Of the 5 densest lattice planes that were compared, this has the lowest r²SCAN surface energy, as the mean of a cut's two sides.", "method": "Plane-wave PAW DFT, in a periodic slab of 60 atoms, 9.6 Å thick, with its lowest layers held, about 15 Å of vacuum and a dipole correction, at the perfect crystal's lattice at 0 K, with no spin–orbit coupling or zero-point energy. The learned potential PET-MAD proposed the starting structures, and gives none of the values. Structures and vibrations are r²SCAN's, without spin, with 0.25 eV of Gaussian smearing and k-points about 0.21 Å⁻¹ apart. Energies are single points on an interpolated mesh that is twice as fine, extrapolated from 0.15 eV of smearing to none, each with a search for lower electronic and magnetic states at 0.36 Å⁻¹. PBEsol and RPBE take those structures, scaled to their own volumes of the crystal. The smooth cutoff's middle is 360 eV in r²SCAN and 360 eV in the others.", "lab_check": "This method missed its lab check. The main method differed from 11 measured barriers of a metal's own adatom, on faces of Al, Cu, Ir, Rh and W, by 22% on average (9 too high), and gave no value for 1 more. Our limit for passing is 20%. Vacancies, formation energies and compounds' faces are unchecked.", "our_tests": "In r²SCAN, on pure metals, larger slabs moved 47 defects' easiest barriers on average by 5% of their mean size (0.29 eV at most, and 8 by over 10%), their formation energies by 10% (0.22 eV, and 22), and 39 activation energies by 4% (0.28 eV, and 7). Denser k-points moved barriers and activation energies by under 1% on average, and δD's prefactor by up to twofold. Compounds' faces weren't tested so. A search can miss a lower form or route. ", "about": "As this defect travels it carries 1 Al atom the other way. A migration barrier is the highest saddle of the lowest route found on which the defect advances without end, over the lowest form that has the same atoms, which needn't lie on that route. How much it carries depends on its number too, so the activation energy adds its formation energy, with atoms taken from or given to the bulk. That is an effective energy at 300 °C, with the chemical potentials that the bulk's single defects set at the exact composition. δD is its number per area in equilibrium, with its vibrations' entropy, times its diffusion coefficient and an atom's volume, on a terrace with no steps or thermal expansion. Neither δD nor the activation energy is given where it forms for under 0.15 eV in this slab, since a face with so cheap a defect wouldn't stay as it was cut. Rates are from classical harmonic transition-state theory, with the forms in equilibrium with each other, and are poor for barriers under about 0.15 eV. All methods use r²SCAN's vibrations of all the free atoms, in which any mode under 0.8 THz counts as that, but for a saddle's unstable one. Diffusion is that of a walk on the listed hops. A hop with no prefactor of its own takes that of r²SCAN's limiting one, and a form with no vibrations of its own takes the entropy of r²SCAN's lowest. The walk's count of parallel paths can be threefold off. The temperatures stand for a working chip, an accelerated test and the hottest step in making its wiring, at zero pressure. The current's force isn't calculated here. Lengths are in Å, volumes in Å³, charges in e and moments in μB. Bader charges are rough, and are left out where the program found their basins unstable.", "search": {"about": "The potential tried hops of near atoms of either element into an empty site, and of two in a chain where one alone fell back. The defect had to stay within about 5 Å across, with at most three further misplaced atoms or empty sites, and no deeper than 1.6 Å. It sought no saddle over 7 eV. r²SCAN screened the likely hops by single points, and refined the lowest routes by climbing-image elastic bands.", "on the potential": {"forms": 4, "elastic bands": 19}, "in r²SCAN": {"single points": 8, "relaxations": 2, "elastic bands": 3}}, "supercell": [[0.0, -10.0102, 0.0], [8.6691, 5.0051, 0.0], [0.0, 0.0, 24.0]], "top layers of the clean face, in r²SCAN": {"Al": {"mean Bader charge": -0.37}, "Sc": {"mean Bader charge": 1.32}}, "forms, with energies over each method's lowest": [{"form": 1, "energy, eV": {"r²SCAN": 0.0, "PBEsol": 0.0, "RPBE": 0.0}, "in r²SCAN": {"parts": [{"part": "Al vacancy", "site's depth under the top": 0.0, "neighbours": {"Sc": "2 at 2.84, 1 at 2.96", "Al": "2 at 2.90, 2 at 2.95, 2 at 3.10"}, "neighbours in the perfect cell": {"Al": "2 at 2.84, 4 at 2.94", "Sc": "2 at 2.89, 1 at 3.03"}, "neighbours' mean Bader charges": {"Sc": 1.32, "Al": -0.51}}], "structure": {"elements, in order": "Al18Sc6Al26Sc9", "positions": [[4.3345, -5.8393, 6.5], [5.7794, 1.6684, 6.5], [7.2242, 4.1709, 6.5], [1.4449, -7.5076, 8.8594], [2.8897, 0.0, 8.8594], [4.3345, 2.5025, 8.8594], [7.2242, -0.8342, 6.5], [0.0, -8.3418, 6.5], [1.4448, -5.8393, 6.5], [4.3345, -2.5026, 8.8594], [5.7794, -5.0051, 8.8594], [7.2242, -2.5026, 8.8594], [1.4449, -0.8342, 6.5], [2.8897, -3.3367, 6.5], [4.3345, -0.8342, 6.5], [7.2242, 2.5025, 8.8594], [0.0, -5.0051, 8.8594], [1.4448, -2.5026, 8.8594], [2.8897, 1.6684, 6.5], [0.0, 0.0, 8.8594], [5.7794, -3.3367, 6.5], [2.8897, -5.0051, 8.8594], [0.0, -3.3367, 6.5], [5.7794, 0.0, 8.8594], [4.3326, 0.8352, 11.2445], [2.8864, -6.6777, 11.2355], [1.4469, 0.8391, 11.2354], [4.3318, -5.851, 13.626], [5.7912, 1.693, 13.6134], [7.1996, 4.1578, 13.6488], [2.9547, -0.1727, 15.9766], [4.5163, 2.5325, 15.9765], [7.2374, -4.1777, 11.2357], [5.772, -1.6674, 11.2161], [4.3266, -4.1754, 11.2224], [7.217, -0.8299, 13.5978], [-0.0125, -8.3115, 13.6371], [1.4124, -5.8435, 13.6369], [4.3375, -2.5366, 16.0699], [5.8148, -5.0148, 16.0845], [7.1943, -2.488, 16.013], [1.4573, -4.179, 11.2357], [-0.0001, -1.6592, 11.2224], [7.2197, 0.8401, 11.2161], [1.4537, -0.8261, 13.626], [2.8888, -3.3089, 13.6488], [4.3192, -0.8569, 13.6133], [7.255, 2.517, 16.07], [-0.0277, -4.9859, 16.0131], [1.4709, -2.5286, 16.0845], [5.7785, 3.3395, 11.2421], [2.8771, 1.6756, 13.651], [0.0501, 0.0336, 15.947], [-0.0066, -6.6697, 11.2449], [5.7663, -3.3445, 13.5466], [2.8855, -5.0654, 15.947], [2.8868, -1.6691, 11.2421], [0.0001, -3.3215, 13.5466], [5.802, -0.0131, 15.9102]]}}}, {"form": 2, "energy, eV": {"r²SCAN": 0.37, "PBEsol": 0.5, "RPBE": 0.4}, "in r²SCAN": {"parts": [{"part": "Al vacancy", "site's depth under the top": 0.0}], "other atoms far off any site, with that distance": [["Al", 1.75], ["Al", 0.93]]}}], "hops, with energies likewise": [{"hop": 1, "from form": 1, "to form": 2, "moves": ["Al goes 1.77 Å, from Al's site to off the sites"], "saddle, eV": {"r²SCAN": 0.46, "PBEsol": 0.51, "RPBE": 0.44}}, {"hop": 2, "from form": 1, "to form": 1, "moves": ["Al goes 3.25 Å, from Al's site to Al's site"], "saddle, eV": {"r²SCAN": 1.3, "PBEsol": 1.21, "RPBE": 1.14}, "r²SCAN Vineyard prefactor from form 1, THz": 35.0}], "directions": {"in any direction": {"the hops in one period of r²SCAN's route, each in some orientation and sense": [2, 1, 1], "limiting hop": {"r²SCAN": 2, "PBEsol": 2, "RPBE": 2}, "migration barrier, eV": {"r²SCAN": 1.3, "PBEsol": 1.21, "RPBE": 1.14, "spread": "0.16 eV, or 13% of their mean size"}, "activation energy, with its formation, eV": {"r²SCAN": 2.33, "PBEsol": 2.28, "RPBE": 2.11, "spread": "0.22 eV, or 10% of their mean size"}, "rates": {"r²SCAN unstable mode, i THz": 3.6, "r²SCAN Vineyard prefactor from form 1, in the fixed cell, THz": 35.0, "log10 of the passages over one such saddle each way, per second, over the number of defects in the lowest form": {"100 °C": {"r²SCAN": -4.0, "PBEsol": -2.7, "RPBE": -1.9, "spread": 2.1}, "300 °C": {"r²SCAN": 2.1, "PBEsol": 2.9, "RPBE": 3.5, "spread": 1.4}, "400 °C": {"r²SCAN": 3.8, "PBEsol": 4.5, "RPBE": 5.0, "spread": 1.2}}}, "log10 of the defect's own diffusion coefficient at 300 °C, in cm²/s": {"r²SCAN": -12.6, "PBEsol": -11.8, "RPBE": -11.3}, "log10 of δD, in cm³/s": {"100 °C": {"r²SCAN": -40.3, "PBEsol": -39.7, "RPBE": -37.3, "spread": 3.0}, "300 °C": {"r²SCAN": -29.3, "PBEsol": -28.9, "RPBE": -27.4, "spread": 1.9}, "400 °C": {"r²SCAN": -26.3, "PBEsol": -26.0, "RPBE": -24.7, "spread": 1.6}}, "limiting saddle, in r²SCAN": {"moving atoms": [{"element": "Al", "off the straight line": 0.44, "neighbours": {"Al": "1 at 2.63", "Sc": "1 at 2.74, 1 at 2.91"}}], "structure": {"elements, in order": "Al18Sc6Al26Sc9", "positions": [[4.3345, -5.8393, 6.5], [5.7794, 1.6684, 6.5], [7.2242, 4.1709, 6.5], [1.4449, -7.5076, 8.8594], [2.8897, 0.0, 8.8594], [4.3345, 2.5025, 8.8594], [7.2242, -0.8342, 6.5], [0.0, -8.3418, 6.5], [1.4448, -5.8393, 6.5], [4.3345, -2.5026, 8.8594], [5.7794, -5.0051, 8.8594], [7.2242, -2.5026, 8.8594], [1.4449, -0.8342, 6.5], [2.8897, -3.3367, 6.5], [4.3345, -0.8342, 6.5], [7.2242, 2.5025, 8.8594], [0.0, -5.0051, 8.8594], [1.4448, -2.5026, 8.8594], [2.8897, 1.6684, 6.5], [0.0, 0.0, 8.8594], [5.7794, -3.3367, 6.5], [2.8897, -5.0051, 8.8594], [0.0, -3.3367, 6.5], [5.7794, 0.0, 8.8594], [4.3366, 0.8314, 11.2159], [2.8883, -6.6703, 11.2159], [1.4354, 0.8287, 11.2315], [4.3424, -5.8385, 13.6147], [5.784, 1.6748, 13.6147], [7.1908, 4.1516, 13.6444], [2.2942, 1.3246, 16.3755], [4.539, 2.6206, 15.9442], [7.2336, -4.1796, 11.2321], [5.7749, -1.6616, 11.2307], [4.3321, -4.1735, 11.2206], [7.2158, -0.8365, 13.6394], [0.0211, -8.3371, 13.6783], [1.4132, -5.844, 13.6206], [4.3106, -2.6038, 16.0481], [5.7443, -4.9993, 16.0627], [7.1662, -2.4743, 16.0589], [1.4484, -4.1782, 11.2307], [-0.0029, -1.6559, 11.2321], [7.2207, 0.8333, 11.2206], [1.4595, -0.8183, 13.6784], [2.8835, -3.3429, 13.6394], [4.3146, -0.8592, 13.6206], [7.2117, 2.4693, 16.0627], [-0.0996, -4.9752, 16.048], [1.4403, -2.567, 16.0589], [5.7761, 3.3348, 11.2437], [2.9092, 1.6796, 13.5554], [-0.051, -0.0295, 15.9896], [-0.0011, -6.6801, 11.2591], [5.7906, -3.3438, 13.5454], [2.8318, -5.0867, 15.9494], [2.8834, -1.666, 11.2591], [-0.0006, -3.3235, 13.5453], [5.6798, -0.0093, 15.9494]]}}}}, "for reference, copper's vacancy on (111), calculated alike": {"migration barrier, eV": {"r²SCAN": 0.74, "PBEsol": 0.75, "RPBE": 0.63}, "activation energy, with its formation, eV": {"r²SCAN": 1.61, "PBEsol": 1.68, "RPBE": 1.35}}, "run_times": ["r²SCAN relaxation of the crystal, and its stresses in each functional, in the DFT code (4 atoms): 18 s on 16 vCPUs (AMD EPYC).", "r²SCAN relaxation of the clean face in the DFT code (20 atoms): 9 s on 16 vCPUs (AMD EPYC).", "r²SCAN relaxation (60 atoms): 13 s on 16 vCPUs (AMD EPYC).", "r²SCAN single point, with a search for lower electronic states, in the DFT code (60 atoms): 79 s on 16 vCPUs (AMD EPYC).", "PBEsol single point, with a search for lower electronic states, in the DFT code (60 atoms): 48 s on 16 vCPUs (AMD EPYC).", "RPBE single point, with a search for lower electronic states, in the DFT code (60 atoms): 50 s on 16 vCPUs (AMD EPYC).", "r²SCAN vibrations in the DFT code, 3 runs (59 to 60 atoms): 19 to 56 s each on one H200.", "search for forms and paths on a learned potential (59 atoms): 116 s on 16 vCPUs (Intel Xeon).", "r²SCAN single points on proposed structures in the DFT code, 2 runs (59 atoms): 24 to 56 s each on 16 vCPUs (AMD EPYC).", "r²SCAN relaxation, 2 runs (59 atoms): 8 to 11 s each on one H200.", "r²SCAN climbing-image elastic band in the DFT code (59 atoms): 18 s on one H100.", "r²SCAN climbing-image elastic band in the DFT code, 2 runs (59 atoms): 14 to 17 s each on one H200.", "r²SCAN single point, with a search for lower electronic states, in the DFT code, 2 runs (59 atoms): 14 to 15 s each on one H200.", "PBEsol single point, with a search for lower electronic states, in the DFT code, 4 runs (59 atoms): 11 to 17 s each on one H200.", "RPBE single point, with a search for lower electronic states, in the DFT code, 4 runs (59 atoms): 14 to 18 s each on one H200.", "r²SCAN single point, with a search for lower electronic states, in the DFT code, 2 runs (59 atoms): 16 to 18 s each on one H100."]}